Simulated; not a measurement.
{"formula": "Na3MnGa3O8", "space_group": "R-3m", "property": "magnetocrystalline anisotropy and orbital moments", "method": {"name": "r²SCAN with spin–orbit coupling, in the projected form, by second variation", "program": "dft", "known_error": "On insulators with first-row d³ or high-spin d⁵ ions in our tests, it missed the measured anisotropy by up to 0.35 meV per magnetic atom. On eight of those in the DFT code, second variation missed by up to 0.13 meV, which was half of that crystal's measured value, and gave the wrong sign for one with a tiny anisotropy. r²SCAN has no unique form for spins that can tilt. On 60 random magnets with small cells, in the DFT code but with older PAW data and coarser k-meshes, the spin–orbit part in its multicollinear form, which we trust less, differed from the projected form's by a median of 21%, and had the other sign for 6. In the projected form, second variation came within 10% of self-consistent runs for 56 of the 58 of those that had both."}, "notes": ["These values belong to the calculated collinear order, which may well not be the real one, and another order would have others.", "Spin–orbit coupling is added to the collinear state by second variation. In r²SCAN the spin moments within atomic spheres are Mn ±2.58 μB. This calculation leaves out the U, so its moments and gap differ from the ground state's. Without spin–orbit coupling, and on a rough k-mesh, the gap is about 3.1 eV.", "The anisotropy is for 0 K, and includes the dipolar energy. We haven't tested the orbital moments against measurements.", "The remaining notes are on the crystal's structure and ground state.", "In our tests on oxides, the gap in r²SCAN with a U missed measured ones by 0.5 eV on average, and was about as often too wide as too narrow.", "r²SCAN+U can choose the wrong magnetic order, or give one to a crystal that really has none."], "values": {"anisotropy_constant_MJ_per_m3": 0.085, "anisotropy_energy_meV_per_magnetic_atom": 0.085, "easy_axis": "[−0.04 −0.09 1]", "hard_axis": "[0.50 1 0.01]", "direction_is_clear_of_the_known_error": false, "orbital_moments_μB": {"spins along [−0.04 −0.09 1]": {"Mn": -0.013}, "spins along a": {"Mn": -0.011}}}, "structure": {"cell": {"a": 5.876, "c": 16.187}, "sites": [["Na", "9d", 0.5, 0, 0.5], ["Mn", "3a", 0, 0, 0], ["Ga", "9e", 0.5, 0, 0], ["O", "6c", 0, 0, 0.2691], ["O", "18h", 0.1601, 0.8399, 0.0632]], "relaxed_in": "r²SCAN+U (U = 1.7 eV on Mn)", "starting_structure": "a calculated one from the Alexandria database"}, "ground_state": {"method": "r²SCAN+U", "program": "dft", "energy_above_hull_meV_per_atom": 0, "magnetic_order": "antiferromagnetic"}, "notes_on_the_results": {"notes": ["In the calculated order, spins are opposed in 2/3 of the Mn–Mn pairs at 5.88 Å and in 2/3 at 6.37 Å. The real crystal's pattern can be another.", "The easiest direction comes out as [−0.04 −0.09 1]. Spins along a cost 0.085 meV per magnetic atom more, and along [0.50 1 0.01], the hardest, 0.093. The barrier between the first two is K = 0.085 MJ/m³. In our tests on insulators semilocal functionals have missed by as much as this K, so which direction is easiest is in some doubt. The order has less symmetry than the crystal, and this is for the domain whose spins are reversed by the shortest step along [110] and kept by that along a.", "In meV per magnetic atom, the energy along a less that along [−0.04 −0.09 1] is made of +0.090 from spin–orbit coupling in second variation and −0.004 from the dipolar fields between the atoms (without a sample's shape). Half the change in each element's spin–orbit energy is Na +0.000, Mn +0.087, Ga −0.001, O +0.004. That splits what two elements cause together equally between them, and would add up to the first part if second order were exact.", "Orbital moments are means over a site's atoms, projected on orthogonalised (Löwdin) atomic orbitals, in second variation, and positive where parallel to the atom's spin.", "The dipolar part is summed over the spin density of the run without spin–orbit coupling. It leaves out each atom's field on itself, taking an atom to be all the points that lie nearest to it. With touching spheres as the atoms, it would be +0.000 meV per magnetic atom, in place of −0.004.", "In its projected form, r²SCAN sees the spin density only along the direction that is being tested, so a tilt of the spins away from that direction has no exchange field.", "The finest k-mesh has 288 points, with a smearing of 0.05 eV. The directions are compared by their free energies at that smearing. The PAW data and the cutoff, of 594 eV, are the defaults of the DFT code."]}, "run_times": {"this_property": ["r²SCAN single point (30 atoms, 36 k-points, spin-polarised): 48 s on 4 vCPUs (Intel Xeon).", "NumPy and SciPy, dipolar sum over the spin density: 35 s on 4 vCPUs (Intel Xeon).", "r²SCAN single point with force-theorem magnetic anisotropy, continued from the converged state (30 atoms, 36 k-points, 288-point k-mesh for the non-self-consistent bands, spin-polarised): 11 min on 4 vCPUs (Intel Xeon).", "Together these used 51 vCPU-minutes."]}}